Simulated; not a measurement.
{"formula": "WTe2", "space_group": "R3m", "property": "relaxed structure and formation energy", "method": {"name": "r²SCAN+rVV10", "program": "our DFT code", "known_error": "On layered crystals in our tests, it missed measured formation enthalpies by 0.08 eV per atom and volumes by 1.9% on average. Its competing phases and elements may have used any of our builds. Put on one zero, their energies agreed within 0.13 meV per atom in nine of ten, but about one magnetic run in fifty ended in another state."}, "notes": ["A learned potential took the relaxation's first steps, and DFT finished it. No distortion of lower symmetry was looked for, except any that an order of spins or orbitals brings, so the crystal may be unstable against one.", "The values with spin–orbit coupling rest on a further run, with no atom moved. All the others leave it out. In our tests on six compounds, our DFT code and VASP differed by 0.01 eV per atom on average in the coupling's effect on the formation energy.", "The hull is built from a list of measured and predicted phases of these elements, in the same method. Most of those were relaxed by a learned potential and then loosely by DFT, which in a few left the potential's cell as it was.", "In our tests the cohesive energies of 22 transition metals missed by 0.4 eV per atom on average, and a compound carries its elements' errors in proportion.", "A label such as Te1 counts that element's sites, in the structure's order.", "The formation energy is relative to bcc W and trigonal Te.", "Without spin–orbit coupling, a narrow gap in r²SCAN+rVV10 of a compound of Sb, Te, Hg or Tl can be too wide as well as too narrow.", "With spin–orbit coupling a gap in r²SCAN+rVV10 is usually too narrow, so it needn't be nearer the real one than the gap without."], "structure": {"cell": {"a": 3.543, "c": 21.452}, "sites": [["W", "3a", 0, 0, 0], ["Te", "3a", 0, 0, 0.2496], ["Te", "3a", 0, 0, 0.4172]], "relaxed_in": "r²SCAN+rVV10", "before_relaxation": {"source": "a calculated one from the Open Quantum Materials Database", "space_group": "R3m", "cell": {"a": 3.559, "c": 21.845}, "sites": [["W", "3a", 0, 0, 0], ["Te", "3a", 0, 0, 0.2501], ["Te", "3a", 0, 0, 0.4166]]}}, "values": {"formation_energy_eV_per_atom": -0.079, "energy_above_hull_meV_per_atom": 35, "cohesive_energy_eV_per_atom": 4.55, "band_gap_eV": 1.06, "gap_is_direct": false, "least_direct_gap_eV": 1.17, "density_g_per_cm3": 9.38, "volume_Å3_per_atom": 25.91, "magnetic_order": "none", "formation_energy_with_spin_orbit_eV_per_atom": -0.049, "band_gap_with_spin_orbit_eV": 0.78, "least_direct_gap_with_spin_orbit_eV": 0.84, "dimensions_of_bonding": 2, "is_polar": true, "nearest_neighbours_Å": {"W–Te": 2.72}, "neighbours": {"W": "6 Te at 2.72 Å [WTe₆ trigonal prism]", "Te1": "3 W at 2.72 Å", "Te2": "3 W at 2.72 Å"}, "shortest_distances_of_other_pairs_Å": {"W–W": 3.54}, "lowest_mixture_of_other_formulas": [{"formula": "W3Te4", "space_group": "R-3", "share_of_atoms": 0.778, "formation_energy_eV_per_atom": -0.055, "structure_is_by_analogy": true}, {"formula": "Te", "share_of_atoms": 0.222}], "energy_above_that_mixture_meV_per_atom": -36}, "measured": ["Measured on Te2W (Pmn21): band gap 0.07 eV (nanostructure, 1 layer, micro-focus laser ARPES at 30-40 K).", "Measured on WTe2 (1T' monolayer, Pmn21): band gap 0.06 eV (monolayer, film, ARPES).", "Measured on WTe2 (Pmn21): density 9.43 g/cm³.", "Measured on WTe2 (orthorhombic, Pmn21): density 9.51 g/cm³.", "Measured on WTe2 (orthorhombic, Pmn21): density 9.49 g/cm³.", "Measured on WTe2 (Pmn21): formation enthalpy -38 kJ/mol (single crystal, 298.15 K, fluorine combustion calorimetry)."], "notes_on_the_results": {"notes": ["Through its 6 Te, W shares edges with 6 W.", "The strongest bonds, judged by their lengths, form layers, and the shortest contact between those is Te–Te at 4.10 Å.", "The crystal lies 35 meV per atom above another structure of this formula, one from the Materials Project in space group Pmn2_1. That structure has a formation energy of −0.115 eV per atom and 26.3 Å³ per atom, and is listed with 12 atoms in its primitive cell. On its own mesh of k-points, that structure's gap is zero in r²SCAN+rVV10. The Materials Project or the COD lists a sample in that space group.", "No moments survive from a start with parallel spins.", "The band gap is indirect, from the zone-boundary point k = (0, 0, 1.5) to a point near k = (0.2, 0.2, 0). The least direct gap lies at a point near k = (0.33, 0.33, 0.5). Here k is in the reciprocal axes of the conventional cell."]}, "run_times": {"relaxation_and_ground_state": ["The learned potential PET-MAD, first guess at the structure, which DFT may not use (3 atoms): 9 s on 4 vCPUs (Intel Xeon).", "Our DFT code, r²SCAN+rVV10 single point, 2 runs (3 atoms): 5 s (100 k-points) and 8 s (121 k-points, spin-polarised) on 4 vCPUs (AMD EPYC).", "Our DFT code, r²SCAN+rVV10 relaxation, 2 runs (3 atoms): 9 s (121 k-points, 7 steps) and 14 s (578 k-points, 5 steps) on 4 vCPUs (AMD EPYC).", "Our DFT code, r²SCAN+rVV10 single point with band energies, 2 runs (3 atoms, 196 k-points): 7 s (bands at 36 k-points) and 8 s (bands at 95 k-points) on 4 vCPUs (AMD EPYC).", "Our DFT code, r²SCAN+rVV10+SOC single point with band energies (3 atoms, 100 k-points, bands at 11 k-points): 6 s on 4 vCPUs (AMD EPYC).", "Our DFT code, r²SCAN+rVV10+SOC single point with band energies (3 atoms, 100 k-points, with a search for the band edges over many further k-points): 6 s on 16 vCPUs (AMD EPYC).", "Together these used 6.0 vCPU-minutes."]}}